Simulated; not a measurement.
{"formula": "La2Pt4Ga3", "space_group": "Cmce", "property": "orbital make-up of the electronic states", "method": {"name": "r²SCAN, with Löwdin's projections of the states", "program": "our DFT code", "known_error": "In our tests on 61 crystals, our DFT code and VASP agreed within 0.05 eV on a centre and 1 point on a share nine times in ten, but another choice of orbitals often changes a share by 10 to 60% of itself, and typically moves a centre by 0.1 eV, or by 0.3 for an early metal's d and 0.7 for a metal's p."}, "notes": ["Our DFT code projects the states on free atoms' orbitals, made orthogonal by Löwdin's method, and our own script averages over energy, so counts and shares are approximate.", "A shell's centre is the mean energy of the middle 80% of its filled states, over all its element's atoms, and its marks are the means around their 10% and 90% points. Its count includes its share of the bonds, so a formally empty shell has one too.", "Energies are from the Fermi level, and states are counted down to −12 eV, or −17 for La 5d, Ga 4s and Ga 4p. A shell may have gaps between its marks, so its centre is a mean and needn't be a level. Weight in a distant band can pull a mark far out, and the centre too.", "Densities of states are of both spins, and are converged to about 5%, except beside narrow peaks and in dips. Those at the Fermi level are averaged over about 0.1 eV, so beside a steep edge they take in its tail.", "The rest of the states lies in shells that aren't named, such as most elements' outer s, or in no orbital, as between the atoms. Most metals' empty p shells aren't projected on, so their neighbours' counts and shares take in part of that weight.", "The d shell of La is wide enough to take in part of the neighbours' states, so its weight in the filled states and at the Fermi level can be too high.", "The f shell of La is empty in the free atom, so its count is mixed in from other states, and its weight in the filled states and at the Fermi level depends much on the projection.", "These states are calculated without spin–orbit coupling, which would split Pt 5d."], "structure": {"cell": {"a": 5.748, "b": 15.858, "c": 7.549}, "sites": [["La", "8f", 0, 0.1085, 0.4098], ["Pt", "8e", 0.25, 0.4369, 0.25], ["Pt", "8f", 0, 0.1831, 0.0231], ["Ga", "4a", 0, 0, 0], ["Ga", "8e", 0.25, 0.2714, 0.25]], "relaxed_in": "r²SCAN", "starting_structure": "a calculated one from the Alexandria database"}, "values": {"filled_shells": {"La 5d": {"electrons_per_atom": 2.1, "centre_eV": -3.22, "lower_mark_eV": -7.0, "upper_mark_eV": -0.4}, "La 4f": {"electrons_per_atom": 0.2, "centre_eV": -2.52, "lower_mark_eV": -4.9, "upper_mark_eV": -0.3}, "Pt 5d": {"electrons_per_atom": 8.9, "centre_eV": -3.67, "lower_mark_eV": -5.3, "upper_mark_eV": -2.3}, "Ga 4s": {"electrons_per_atom": 1.2, "centre_eV": -7.02, "lower_mark_eV": -9.2, "upper_mark_eV": -1.6}, "Ga 4p": {"electrons_per_atom": 2.1, "centre_eV": -3.62, "lower_mark_eV": -7.0, "upper_mark_eV": -0.6}}, "states_at_the_fermi_level_per_eV_per_atom": 0.5, "mean_states_per_eV_per_atom_in_ranges_from_the_fermi_level": {"−1.5 to 0 eV": 0.4, "−0.3 to 0 eV": 0.43, "0 to 0.3 eV": 0.54, "0 to 1.5 eV": 0.5}, "shares_at_the_fermi_level_percent": {"Ga 4p": 28, "La 5d": 28, "Pt 5d": 26, "Ga 4s": 4, "La 4f": 4, "the rest": 11}, "states_at_the_fermi_level_per_eV_per_atom_of_its_element": {"La 5d": 0.63, "La 4f": 0.079, "Pt 5d": 0.29, "Ga 4s": 0.062, "Ga 4p": 0.42}}, "ground_state": {"method": "r²SCAN", "program": "our DFT code", "energy_above_hull_meV_per_atom": 46, "magnetic_order": "none"}, "notes_on_the_results": {"notes": ["Within 1.5 eV of the Fermi level the density of states, per eV and atom and averaged over about 0.1 eV, is highest (0.61) at the upper end of that range. Within 1.5 eV of the Fermi level it is lowest (0.34) at −0.85 eV."]}, "run_times": {"this_property": ["Our DFT code, r²SCAN single point with density of states (18 atoms, 245 k-points, 1,296-point k-mesh for the density of states): 1.9 min on 16 vCPUs (Intel Xeon)."]}}